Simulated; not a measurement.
{"title": "H* + H* → H₂(g), at neighbouring atoms of two dimers in one row (Si–H and Si–H) on H-covered Si(001)-2×1, with one P atom as the first atom's partner in its dimer", "sort": "recombinative desorption", "process": "epitaxy on Si from the vapour, or its doping, pretreatment or contamination", "equation": "H* + H* → H₂(g)", "surface": "H-covered Si(001)-2×1, with one P atom as the first atom's partner in its dimer: rows of dimers, eight to a cell. Each dangling bond bears H, except on P. The site is neighbouring atoms of two dimers in one row (Si and Si), which each bear H. In the equation, * marks a group on the surface.", "series": [{"series": "recombinative desorption, as a guest atom changes (reaction: H* + H* → H₂(g); crystal: Si; face: (001)-2×1; cover of the other sites: H; at neighbouring atoms of two dimers in one row (Si–H and Si–H))", "what_changes": "a guest atom", "here": "with one P atom as the first atom's partner in its dimer"}, {"series": "recombinative desorption, as the cover of the other sites changes (reaction: H* + H* → H₂(g); crystal: Si; face: (001)-2×1; a guest atom: with one P atom as the first atom's partner in its dimer; at neighbouring atoms of two dimers in one row (Si–H and Si–H))", "what_changes": "the cover of the other sites", "here": "H"}, {"series": "recombinative desorption, as the reaction changes (crystal: Si; face: (001)-2×1; cover of the other sites: H; site: neighbouring atoms of two dimers in one row; a guest atom: with one P atom as the first atom's partner in its dimer)", "what_changes": "the reaction", "here": "H* + H* → H₂(g), at neighbouring atoms of two dimers in one row (Si–H and Si–H)"}, {"series": "recombinative desorption, as the crystal changes (reaction: H* + H* → H₂(g); face: (001)-2×1; cover of the other sites: H; site: neighbouring atoms of two dimers in one row; a guest atom: with one P atom as the first atom's partner in its dimer)", "what_changes": "the crystal", "here": "Si, at neighbouring atoms of two dimers in one row (Si–H and Si–H)"}], "method": {"slab": "The slab has 7 atomic layers, and was built at the bulk's r²SCAN+rVV10 lattice constants. Its lowest two layers are held, as is the underside's ending of H. The top's reconstruction and cover were chosen, and weren't tested against others. For this record DFT relaxed all but the 64 held atoms of the slab's 159 (Si₁₁₁PH₄₇), in a periodic cell of 15.37 by 15.37 Å at 90° (2.36 nm²) that is 25 Å high.", "dft": "Plane-wave PAW DFT in our DFT code, with a cutoff of 510 eV (around which the plane waves fade out), the single k-point (0.25, 0.25), Gaussian smearing of 0.02 eV and a dipole correction. Each gas is one molecule in a box, at the same cutoff. Structures were converged on r²SCAN+rVV10's own forces, to 0.03 eV/Å unless a doubt says otherwise, by our optimiser, in which a learned potential only chooses the next point. Each energy is then a single point with a search for lower electronic states, magnetic ones included. The values in HSE06-D3(BJ), rev-vdW-DF2 and RPBE are such single points on r²SCAN+rVV10's structures, and not those methods' own minima or saddles. RPBE has no dispersion term, so can put a state that dispersion binds, as it does a large adsorbed molecule, far too high.", "search": "Paths were searched with the potential PET-MAD (PET-MAD-S 1.6, learned from r²SCAN without spin), with D3(BJ) added. From 1 choice of reacting atoms it relaxed 95 poses with the bonds half made, tried to climb from 1 of them to saddles, and drove the bonds from 10 other starts, and found 11 paths, repeats included. One of the lowest paths was then tried in DFT. Each saddle has a negative curvature in DFT, and was followed down on both sides. A lower path, or another reaction altogether, may exist.", "zero_point_terms": "They are harmonic, from the vibrations of 10 atoms at and around the reacting bonds, with all the others held. Each is for r²SCAN+rVV10's own states, and needn't suit a method whose value is between others."}, "known_errors": ["This sort of step missed our check against measurements. Against 6 measured barriers to the desorption of H₂ from Si, Ge and diamond, and of HCl and HBr from Ge, with zero-point terms added and the lowest of our mechanisms for each, r²SCAN+rVV10 was off by 0.33 eV on average (15% of their mean size), and too high in 4. On the same structures the error was 0.34 eV (15%) in HSE06-D3(BJ), 0.43 eV (19%) in rev-vdW-DF2, 0.49 eV (21%) in RPBE. Of 8 differences over 0.3 eV between those cases, r²SCAN+rVV10 had the right sign in 8, and was off by 0.63 eV (39%) on average. Most of the references rest on desorption peaks with an assumed prefactor, and are uncertain by about 15%. The largest misses, on diamond, are each for one mechanism. ", "In 94 random steps of this kind, a second search with two to four times the tries found a path more than 0.1 eV lower, or one with no barrier, in 6, where barriers averaged 1.0 eV. Six slower ones hadn't ended, and neither search can find a mechanism that wasn't among its routes.", "On our structures, mostly of non-metals, VASP's single points repeated 133 of r²SCAN+rVV10's barriers to 0.008 eV on average (1% of their mean size), and 159 reaction energies to 0.012 eV (1%). A finer k-mesh moved such values by under 0.01 eV on average (under 1%), and by 0.17 eV at most.", "Energies are electronic ones, extrapolated to no smearing, with no zero-point, thermal or entropy terms and no spin–orbit coupling. They hold for this slab and coverage, and the slab's size wasn't varied for this case."], "reacting_bonds": {"site_and_mechanism": "the two groups join and leave", "bonds_to_form": ["H158–H159"], "bonds_to_break": ["Si11–H158", "Si15–H159"]}, "outcome": "One saddle was found on the path.", "values": [{"quantity": "barrier", "definition": "The energy of the saddle less that of the surface before the step.", "eV": {"r²SCAN+rVV10": 2.34, "HSE06-D3(BJ)": 2.32, "rev-vdW-DF2": 2.09, "RPBE": 2.13}, "agreement": "The slab's 3 methods with dispersion span 0.25 eV, or 11% of r²SCAN+rVV10's value.", "zero_point_term_to_add_eV": {"r²SCAN+rVV10": -0.1}}, {"quantity": "reverse barrier", "definition": "The energy of the saddle less that of the path's end.", "eV": {"r²SCAN+rVV10": 0.06, "HSE06-D3(BJ)": 0.05, "rev-vdW-DF2": -0.09, "RPBE": 0.01}, "agreement": "The slab's 3 methods with dispersion disagree on the sign, and span 0.15 eV.", "zero_point_term_to_add_eV": {"r²SCAN+rVV10": 0.02}}, {"quantity": "largest rise", "definition": "Each method's own largest rise from one state to a later one, between the reactants and the products, among the states that it calculated. In r²SCAN+rVV10 it's from the surface before the step to the saddle.", "eV": {"r²SCAN+rVV10": 2.34, "HSE06-D3(BJ)": 2.35, "rev-vdW-DF2": 2.25, "RPBE": 2.13}, "agreement": "The slab's 3 methods with dispersion span 0.10 eV, or 4% of r²SCAN+rVV10's value.", "zero_point_term_to_add_eV": {"r²SCAN+rVV10": -0.1}}, {"quantity": "reaction energy", "definition": "The energy of the products apart less that of the surface before the step. It's negative where the step releases energy. The surface after is the lowest of 3 relaxed forms.", "eV": {"r²SCAN+rVV10": 2.33, "HSE06-D3(BJ)": 2.35, "rev-vdW-DF2": 2.25, "RPBE": 2.1}, "agreement": "The slab's 3 methods with dispersion agree on the sign, and span 0.10 eV, or 4% of r²SCAN+rVV10's value. RPBE, without dispersion, has the same sign as r²SCAN+rVV10.", "zero_point_term_to_add_eV": {"r²SCAN+rVV10": -0.16}}, {"quantity": "reaction energy before anything leaves", "definition": "The energy of the path's end less that of the surface before the step.", "eV": {"r²SCAN+rVV10": 2.29, "HSE06-D3(BJ)": 2.28, "rev-vdW-DF2": 2.17, "RPBE": 2.12}, "agreement": "The slab's 3 methods with dispersion agree on the sign, and span 0.12 eV, or 5% of r²SCAN+rVV10's value. RPBE, without dispersion, has the same sign as r²SCAN+rVV10.", "zero_point_term_to_add_eV": {"r²SCAN+rVV10": -0.12}}, {"quantity": "desorption energy of what leaves", "definition": "The energy of the products apart less that of the path's end. It includes the surface's relaxation afterwards, and no barrier to it was searched for.", "eV": {"r²SCAN+rVV10": 0.04, "HSE06-D3(BJ)": 0.08, "rev-vdW-DF2": 0.08, "RPBE": -0.02}, "agreement": "The slab's 3 methods with dispersion agree on the sign, and span 0.04 eV.", "zero_point_term_to_add_eV": {"r²SCAN+rVV10": -0.04}}], "rate_constants": {"about": "log₁₀ of rates in s⁻¹ over one saddle at one site, by harmonic transition-state theory. Each takes its method's energies, and r²SCAN+rVV10's quantum vibrations of the atoms that the zero-point terms cover, with those under 50 cm⁻¹ raised to that. The spread is that of the methods with dispersion. It isn't the whole error, since tunnelling, other paths, anharmonic motion and the other atoms' entropy are left out. None is given where a barrier is too low for the theory, or from a molecule that the method binds by under 3kT. They haven't been checked against measurements, and aren't rates of growth or etching.", "tables": [{"of": "From the surface before the step over the saddle.", "rates": [{"celsius": 400, "log10_per_second": {"r²SCAN+rVV10": -3.0, "HSE06-D3(BJ)": -2.9, "rev-vdW-DF2": -1.1, "RPBE": -1.4}, "spread_in_decades": 1.9}, {"celsius": 600, "log10_per_second": {"r²SCAN+rVV10": 0.9, "HSE06-D3(BJ)": 1.1, "rev-vdW-DF2": 2.4, "RPBE": 2.2}, "spread_in_decades": 1.5}, {"celsius": 800, "log10_per_second": {"r²SCAN+rVV10": 3.5, "HSE06-D3(BJ)": 3.5, "rev-vdW-DF2": 4.7, "RPBE": 4.5}, "spread_in_decades": 1.2}, {"celsius": 1000, "log10_per_second": {"r²SCAN+rVV10": 5.2, "HSE06-D3(BJ)": 5.3, "rev-vdW-DF2": 6.2, "RPBE": 6.0}, "spread_in_decades": 1.0}]}]}, "states": {"about": "All of these are r²SCAN+rVV10's, unless a key names another method. An atom's number is its place in the cell, and a bonded neighbour is any atom within about 1.3 times the sum of the covalent radii, which at a saddle can be a mere contact. Energies count from the surface before the step, with any arriving gas far away. An imaginary wavenumber is from DFT's curvature along a direction that the optimiser's model gave, so its size is a lower limit. Stiff vibrations are the harmonic ones above 1300 cm⁻¹, of the atoms around the reacting bonds alone. Bader's charges are left out where their basins were doubtful, and on a slab with covalent bonds between like atoms, where their signs can mislead. Löwdin's are on another scale, and are too positive by the electrons that their orbitals miss, as their mean shows. Atoms' moments are Hirshfeld's. A slab's gap and edges are those of the whole thin slab at its k-points, surface states and underside included, so they aren't the material's own. Those points omit Γ, so they can overstate even the slab's gap, and serve only to compare states. Where a molecule has no bound empty level, its LUMO is a state of its box. The dipole is the whole cell's, and is positive where its positive end is on top.", "in_order": [{"state": "the surface before the step", "is": "a minimum", "energy_eV": 0.0, "lengths_Å": {"H158–H159": 3.83, "Si11–H158": 1.49, "Si15–H159": 1.49}, "stiff_vibrations_per_cm": [2156, 2162, 2164], "bonded_neighbours_Å": {"Si11": "H158 1.49, P12 2.34, Si23 2.37, Si27 2.37", "Si15": "H159 1.49, Si27 2.35, Si31 2.36, Si16 2.41", "H158": "Si11 1.49", "H159": "Si15 1.49"}, "loewdin_charges_e": {"Si11": 0.26, "Si15": 0.15, "H158": -0.05, "H159": -0.04, "mean of all atoms": 0.04}, "gap_eV": {"r²SCAN+rVV10": 1.94, "HSE06-D3(BJ)": 2.4}, "band_edges_from_the_vacuum_eV": {"r²SCAN+rVV10": {"highest_filled": -5.41, "lowest_empty": -3.47}, "HSE06-D3(BJ)": {"highest_filled": -5.66, "lowest_empty": -3.26}}, "dipole_e_Å": 0.13}, {"state": "the path's start", "is": "a minimum", "energy_eV": 0.0, "lengths_Å": {"H158–H159": 3.83, "Si11–H158": 1.49, "Si15–H159": 1.49}}, {"state": "the saddle", "is": "a saddle", "energy_eV": 2.34, "lengths_Å": {"H158–H159": 0.8, "Si11–H158": 2.31, "Si15–H159": 2.31}, "angles_deg": {"Si11–H158–H159": 130, "Si15–H159–H158": 130}, "imaginary_wavenumber_per_cm": 279, "stiff_vibrations_per_cm": [2157, 3281], "bonded_neighbours_Å": {"Si11": "P12 2.32, Si27 2.34, Si23 2.36", "Si15": "Si27 2.33, Si31 2.37, Si16 2.41", "H158": "H159 0.80", "H159": "H158 0.80"}, "loewdin_charges_e": {"Si11": 0.15, "Si15": -0.01, "H158": 0.01, "H159": 0.02, "mean of all atoms": 0.04}, "moments_muB": {"cell": 0.0, "Si15": -0.3, "Si11": 0.28}, "gap_eV": {"r²SCAN+rVV10": 1.14, "HSE06-D3(BJ)": 1.42}, "dipole_e_Å": 0.11}, {"state": "the path's end", "is": "a minimum", "energy_eV": 2.29, "lengths_Å": {"H158–H159": 0.75, "Si11–H158": 3.08, "Si15–H159": 3.07}, "stiff_vibrations_per_cm": [2159, 4320], "bonded_neighbours_Å": {"Si11": "P12 2.33, Si23 2.35, Si27 2.35", "Si15": "Si27 2.33, Si31 2.34, Si16 2.40", "H158": "H159 0.75", "H159": "H158 0.75"}, "loewdin_charges_e": {"Si11": 0.12, "Si15": 0.02, "H158": 0.03, "H159": 0.03, "mean of all atoms": 0.04}, "moments_muB": {"cell": 0.0, "Si15": -0.54, "Si11": 0.52}, "gap_eV": {"r²SCAN+rVV10": 1.14, "HSE06-D3(BJ)": 1.44}, "dipole_e_Å": 0.12}, {"state": "the surface after the step", "is": "a minimum", "stiff_vibrations_per_cm": [2161], "bonded_neighbours_Å": {"Si11": "P12 2.33, Si23 2.35, Si27 2.35", "Si15": "Si27 2.34, Si31 2.34, Si16 2.40"}, "loewdin_charges_e": {"Si11": 0.12, "Si15": 0.02, "mean of all atoms": 0.04}, "moments_muB": {"cell": 0.0, "Si15": -0.57, "Si11": 0.56}, "gap_eV": {"r²SCAN+rVV10": 1.11, "HSE06-D3(BJ)": 1.42}, "band_edges_from_the_vacuum_eV": {"r²SCAN+rVV10": {"highest_filled": -5.06, "lowest_empty": -3.94}, "HSE06-D3(BJ)": {"highest_filled": -5.22, "lowest_empty": -3.8}}, "dipole_e_Å": 0.12}, {"state": "the leaving gas", "is": "a molecule of H₂", "lengths_Å": {"H158–H159": 0.74}, "stiff_vibrations_per_cm": [4430], "bonded_neighbours_Å": {"H158": "H159 0.74", "H159": "H158 0.74"}, "loewdin_charges_e": {"H158": 0.04, "H159": 0.04, "mean of all atoms": 0.04}, "homo_lumo_gap_eV": {"r²SCAN+rVV10": 10.91, "HSE06-D3(BJ)": 11.49}}]}, "structures": {"about": "Positions in Å of the reacting groups and the atoms that hold them, with the vacuum along +z. The slab is periodic in its plane, so two bonded atoms may be printed a cell apart. The minima and saddles are r²SCAN+rVV10's.", "the path's start": "Si11 8.57 7.69 14.93; P12 10.90 7.69 15.05; Si15 8.42 11.52 14.99; Si16 10.83 11.48 14.98; Si23 7.83 5.77 13.76; Si27 7.83 9.61 13.76; Si31 7.80 13.45 13.77; H158 8.11 7.69 16.35; H159 7.88 11.51 16.38", "the saddle": "Si11 8.58 7.74 14.81; P12 10.90 7.69 15.04; Si15 8.41 11.49 15.01; Si16 10.82 11.47 14.98; Si23 7.82 5.76 13.77; Si27 7.80 9.65 13.72; Si31 7.80 13.44 13.80; H158 8.30 9.11 16.64; H159 8.25 9.91 16.68", "the path's end": "Si11 8.57 7.68 14.86; P12 10.89 7.68 15.05; Si15 8.43 11.54 14.95; Si16 10.83 11.48 14.98; Si23 7.82 5.75 13.74; Si27 7.80 9.62 13.78; Si31 7.80 13.46 13.76; H158 8.49 9.20 17.54; H159 8.44 9.95 17.57"}, "run_times": ["relaxations with the learned potential PET-MAD and D3(BJ) (159 atoms): 28 s on 8 vCPUs (AMD EPYC).", "search for the step's paths with the learned potential PET-MAD and D3(BJ) (159 atoms): 737 s on 16 vCPUs (Intel Xeon).", "r²SCAN+rVV10 relaxation in our DFT code, with the learned potential PET-MAD choosing the steps, 4 runs (157 to 159 atoms): 45 to 186 s each on 16 vCPUs (AMD EPYC).", "r²SCAN+rVV10 single point in our DFT code, with a search for lower electronic states, 8 runs (157 to 159 atoms): 87 to 302 s each on 16 vCPUs (AMD EPYC).", "r²SCAN+rVV10 search for saddles and their ends in our DFT code, with the learned potential PET-MAD choosing the steps (159 atoms): 954 s on 16 vCPUs (AMD EPYC).", "r²SCAN+rVV10 relaxation of a molecule in our DFT code, with the learned potential PET-MAD choosing the steps (2 atoms): 12 s on 8 vCPUs (AMD EPYC).", "r²SCAN+rVV10 single point of a molecule in our DFT code, with a search for lower electronic states (2 atoms): 18 s on 8 vCPUs (AMD EPYC).", "rev-vdW-DF2 single point of a molecule in our DFT code, with a search for lower electronic states (2 atoms): 14 s on 8 vCPUs (AMD EPYC).", "RPBE single point of a molecule in our DFT code, with a search for lower electronic states (2 atoms): 9 s on 8 vCPUs (Intel Xeon).", "HSE06-D3(BJ) single point of a molecule in our DFT code, with a search for lower electronic states (2 atoms): 16 s on 8 vCPUs (Intel Xeon).", "rev-vdW-DF2 single point in our DFT code, with a search for lower electronic states (159 atoms): 57 s on 16 vCPUs (AMD EPYC).", "RPBE single point in our DFT code, with a search for lower electronic states (159 atoms): 54 s on 16 vCPUs (AMD EPYC).", "HSE06-D3(BJ) single point in our DFT code, with a search for lower electronic states (159 atoms): 20 s on one H200.", "rev-vdW-DF2 single points on 3 structures in our DFT code, with a search for lower electronic states (159 atoms): 354 s on 16 vCPUs (AMD EPYC).", "RPBE single points on 3 structures in our DFT code, with a search for lower electronic states (159 atoms): 354 s on 16 vCPUs (AMD EPYC).", "HSE06-D3(BJ) single points on 3 structures in our DFT code, with a search for lower electronic states (159 atoms): 63 s on one H200.", "r²SCAN+rVV10 force constants by finite differences in our DFT code, 4 runs (157 to 159 atoms): 766 to 3,700 s each on 16 vCPUs (AMD EPYC, Intel Xeon).", "r²SCAN+rVV10 force constants by finite differences in our DFT code (2 atoms): 37 s on 8 vCPUs (Intel Xeon)."]}